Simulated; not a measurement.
{"material": "Cmcm ZrTe₅(010) on Fm-3m Co₂MnSi(111)", "family": "joints between two conductors", "design": {"substrate": "Co2MnSi", "film": "ZrTe5", "fit": 1}, "method": "One abrupt interface between two stoichiometric slabs in vacuum, at 0 K, with the film strained to the substrate. Indices are on the axes of each space group's standard setting. Each crystal was relaxed beforehand in r²SCAN+rVV10 in VASP. The learned potential PET-MAD ranked its faces and endings, and with D3 chose the arrangement, and but for magnetic metals and some other magnets set the film's thinning and inner displacements and each slab's far face, which DFT holds as they are. r²SCAN+rVV10 in our DFT code (PAW, 480 eV, dipole correction) relaxed up to 6 Å on each side of the interface, and the same atoms of each slab alone, for up to three pairs of endings. The values are those of the pair with the highest work of separation less the cost of its two cuts, which is the potential's less what the bare slabs gain in DFT.", "check_against_measurements": {"summary": "The works were compared with published values for 30 pairs. The 6 pairs of solid elements, whose values rest on estimated surface energies, were 0.27 J/m² off (root mean square), but the 24 of a metal on a carbide, nitride or boride, mostly measured as liquid drops and then raised by 28% (the median by which the solid metals' calculated surface energies exceed their liquids' measured surface tensions), were 1.3 J/m² too high on average, and their differences hardly beat predicting none (1.15 against 1.26 J/m²). The work functions of 41 faces, nearly all of elements, were 0.31 eV off, and 0.11 eV too low on average. Works between other compounds, and the distance, are unchecked. About a fifth of the library was added after this comparison: most of its magnets, ordered alloys and semimetals, every crystal of over 24 atoms, and those with Pr, Nd or a noble gas.", "properties": {"work of separation": {"bar": "missed, with an error in a change of 1.18 J/m², against a bar of 0.45 and 1.44 for predicting no change", "least_change_taken_as_resolved": "1.45 J/m²"}, "contact potential": {"bar": "missed, with an error in a change of 0.41 eV, against a bar of 0.30 and 0.82 for predicting no change", "least_change_taken_as_resolved": "0.45 eV"}}}, "warnings": ["Nothing tests how far the two crystals would react in time, or whether this interface could be grown. Other faces, endings or oxygen contents can give very different values."], "caution": "Some of these results are doubtful; see the notes after them.", "substrate": {"formula": "Co2MnSi", "space_group": "Fm-3m", "lattice_lengths_A": [5.573, 5.573, 5.573], "face": "(111)", "cells_in_the_ending": 1, "outer_planes_before_relaxing": "Co, Mn at 0.8 Å, Co at 1.6 Å, Si at 2.4 Å", "on_the_relaxed_bare_face": "each element's outermost atom lies at a depth of 0.0 Å for Co, 0.8 Å for Mn and 2.3 Å for Si", "bare_work_function_eV": 3.94}, "film": {"formula": "ZrTe5", "space_group": "Cmcm", "lattice_lengths_A": [4.016, 14.85, 13.684], "face": "(010)", "cells_in_the_ending": 1, "outer_planes_before_relaxing": "Te₂, ZrTe at 1.6 Å, Te₂ at 2.1 Å", "on_the_relaxed_bare_face": "each element's outermost atom lies at a depth of 0.0 Å for Te and 1.7 Å for Zr", "note": "The lattice lengths are the unstrained crystal's, and the bare levels the strained film's.", "bare_work_function_eV": 4.45}, "fit": "1 cell of ZrTe₅(010) on 4 of Co₂MnSi(111), with [100] along [10-1], in 53.8 Å² and 88 atoms; the film is strained by −0.2% and −1.9% in the plane and +0.5% along its normal", "values": {"work_of_separation_J_per_m2": 2.14, "shortest_distance_across_A": 2.48, "contact_potential_eV": 0.51}, "standard_errors": {"work_of_separation_J_per_m2": 0.25, "contact_potential_eV": 0.11, "shortest_distance_across_A": 0.01}, "definitions": {"work_of_separation_J_per_m2": "The energy to part the interface into two relaxed slabs, with the film still strained.", "shortest_distance_across_A": "The shortest distance between an atom of the substrate and one of the film.", "contact_potential_eV": "The film's work function less the substrate's, on the bare faces that join.", "standard_errors": "Rough allowances for tied endings, a field in a slab, charge in r²SCAN's bands or a semimetal's gap on the k-mesh. They aren't statistical, and leave out the method's own error."}, "search": ["the learned potential PET-MAD, with D3's dispersion, relaxed 30 placings of 3 pairs of endings, and has a work of separation of 2.15 J/m² for this one", "Co₂MnSi ends, before relaxing and in one cell of its face, in Co, Mn at 0.8 Å, Co at 1.6 Å, Si at 2.4 Å", "ZrTe₅ ends, before relaxing and in one cell of its face, in Te₂, ZrTe at 1.6 Å, Te₂ at 2.1 Å", "the potential has no spin, and was given Ni in place of Co", "in the search, ferromagnetic Co₂MnSi kept its bulk's structure throughout"], "other_endings": ["in the same DFT with Co₂MnSi ending in Mn, Co at 0.8 Å, Si at 1.6 Å, Co at 2.4 Å, which ranks 0.39 J/m² behind: contact potential +0.33 eV and work of separation 1.64 J/m², with a bare work function of 4.12 eV for Co₂MnSi and Te–Co nearest across (its joined cell's furthest atom, of Te, moved 2.13 Å; less sure, for a rearranged joined cell and the start of a reaction or of mixing)", "another pair of endings ties with the first, in this ranking or in the potential's alone, so its values could have come first"], "bonding": "shortest distance across 2.48 Å (Te–Co, the film's atom first); contacts within 1.17 times their covalent radii and 0.7 Å of both atoms' shortest: Te–Co 22.3 per nm² at 2.48–2.88 Å, Te–Mn 13.0 per nm² at 2.62–2.93 Å, Zr–Mn 1.9 per nm² at 3.38 Å", "structure": {"cell_A": [[3.941, 0.0, 0.0], [0.0, 13.651, 0.0], [0.0, 0.0, 38.4]], "symbols": "Si Co Mn Co Si Co Mn Co Si Co Mn Co Si Co Mn Co Si Co Mn Co Si Co Mn Co Si Co Mn Co Si Co Mn Co Si Co Mn Co Si Co Mn Co Si Co Mn Co Si Co Mn Co Si Co Mn Co Si Co Mn Co Si Co Mn Co Si Co Mn Co Te Te Te Zr Te Te Te Te Zr Te Te Te Te Te Te Zr Te Te Te Te Zr Te Te Te", "substrate_atoms": 64, "positions_from_the_learned_potential_A": [[1.97, 1.14, 6.54], [0.0, 2.28, 7.35], [0.0, 0.0, 8.15], [1.97, 1.14, 8.96], [0.0, 2.28, 9.76], [0.0, 0.0, 10.56], [1.97, 1.14, 11.37], [0.0, 2.28, 12.17], [0.0, 0.0, 12.98], [1.97, 1.14, 13.78], [0.0, 2.28, 14.59], [0.0, 0.0, 15.39], [1.97, 1.14, 16.2], [0.0, 2.28, 17.0], [0.0, 0.0, 17.8], [1.97, 1.14, 18.61], [3.94, 4.55, 6.54], [1.97, 5.69, 7.35], [1.97, 3.41, 8.15], [3.94, 4.55, 8.96], [1.97, 5.69, 9.76], [1.97, 3.41, 10.56], [0.0, 4.55, 11.37], [1.97, 5.69, 12.17], [1.97, 3.41, 12.98], [0.0, 4.55, 13.78], [1.97, 5.69, 14.59], [1.97, 3.41, 15.39], [0.0, 4.55, 16.2], [1.97, 5.69, 17.0], [1.97, 3.41, 17.8], [0.0, 4.55, 18.61], [1.97, 7.96, 6.54], [0.0, 9.1, 7.35], [0.0, 6.83, 8.15], [1.97, 7.96, 8.96], [0.0, 9.1, 9.76], [0.0, 6.83, 10.56], [1.97, 7.96, 11.37], [0.0, 9.1, 12.17], [0.0, 6.83, 12.98], [1.97, 7.96, 13.78], [0.0, 9.1, 14.59], [0.0, 6.83, 15.39], [1.97, 7.96, 16.2], [0.0, 9.1, 17.0], [0.0, 6.83, 17.8], [1.97, 7.96, 18.61], [3.94, 11.38, 6.54], [1.97, 12.51, 7.35], [1.97, 10.24, 8.15], [3.94, 11.38, 8.96], [1.97, 12.51, 9.76], [1.97, 10.24, 10.56], [0.0, 11.38, 11.37], [1.97, 12.51, 12.17], [1.97, 10.24, 12.98], [0.0, 11.38, 13.78], [1.97, 12.51, 14.59], [1.97, 10.24, 15.39], [0.0, 11.38, 16.2], [1.97, 12.51, 17.0], [1.97, 10.24, 17.8], [0.0, 11.38, 18.61], [0.01, 4.93, 31.86], [0.02, 2.17, 31.85], [1.99, 10.39, 30.51], [1.99, 3.56, 30.14], [0.02, 12.93, 29.79], [0.02, 7.83, 29.79], [1.99, 1.03, 28.57], [1.99, 6.08, 28.57], [0.02, 10.38, 28.26], [0.02, 3.57, 27.9], [1.99, 9.0, 26.55], [2.0, 11.76, 26.55], [1.99, 4.94, 24.42], [2.0, 2.18, 24.43], [0.0, 10.02, 23.42], [0.02, 3.46, 22.69], [1.96, 12.63, 23.11], [2.0, 7.61, 22.4], [0.01, 0.71, 21.7], [0.01, 5.87, 20.8], [1.97, 10.3, 21.33], [2.0, 3.04, 20.32], [0.0, 9.06, 19.56], [1.97, 12.57, 19.53]], "relaxed_positions_A": [[1.97, 1.14, 6.54], [0.0, 2.28, 7.35], [0.0, 0.0, 8.15], [1.97, 1.14, 8.96], [0.0, 2.28, 9.76], [0.0, 0.0, 10.56], [1.97, 1.14, 11.37], [0.0, 2.28, 12.17], [0.0, 0.0, 12.98], [1.97, 1.14, 13.79], [-0.0, 2.29, 14.6], [0.0, 0.01, 15.39], [1.97, 1.18, 16.22], [-0.0, 2.3, 17.02], [-0.0, 0.06, 17.8], [1.97, 1.28, 18.64], [3.94, 4.55, 6.54], [1.97, 5.69, 7.35], [1.97, 3.41, 8.15], [3.94, 4.55, 8.96], [1.97, 5.69, 9.76], [1.97, 3.41, 10.56], [0.0, 4.55, 11.37], [1.97, 5.69, 12.17], [1.97, 3.41, 12.98], [0.0, 4.55, 13.79], [1.97, 5.68, 14.58], [1.97, 3.43, 15.4], [0.0, 4.56, 16.26], [1.97, 5.7, 16.99], [1.97, 3.49, 17.8], [-0.0, 4.57, 18.8], [1.97, 7.96, 6.54], [0.0, 9.1, 7.35], [0.0, 6.83, 8.15], [1.97, 7.96, 8.96], [0.0, 9.1, 9.76], [0.0, 6.83, 10.56], [1.97, 7.96, 11.37], [0.0, 9.1, 12.17], [0.0, 6.83, 12.98], [1.97, 7.96, 13.78], [0.0, 9.1, 14.57], [0.0, 6.82, 15.37], [1.97, 7.94, 16.16], [0.0, 9.08, 16.95], [0.0, 6.75, 17.78], [1.97, 7.88, 18.51], [3.94, 11.38, 6.54], [1.97, 12.51, 7.35], [1.97, 10.24, 8.15], [3.94, 11.38, 8.96], [1.97, 12.51, 9.76], [1.97, 10.24, 10.56], [0.0, 11.38, 11.37], [1.97, 12.51, 12.17], [1.97, 10.24, 12.98], [0.0, 11.37, 13.78], [1.97, 12.52, 14.58], [1.97, 10.23, 15.39], [0.0, 11.37, 16.18], [1.97, 12.5, 16.97], [1.97, 10.21, 17.81], [0.0, 11.32, 18.64], [-0.01, 4.87, 32.01], [-0.0, 2.1, 32.0], [1.97, 10.33, 30.66], [1.97, 3.5, 30.29], [-0.0, 12.86, 29.94], [0.0, 7.77, 29.94], [1.97, 0.97, 28.72], [1.97, 6.02, 28.72], [0.01, 10.32, 28.41], [-0.0, 3.51, 28.04], [1.97, 8.94, 26.69], [1.98, 11.7, 26.7], [1.97, 4.88, 24.57], [1.98, 2.12, 24.58], [0.0, 10.13, 23.4], [0.0, 3.44, 22.87], [1.97, 12.62, 23.03], [1.98, 7.71, 22.58], [0.0, 0.79, 21.68], [0.0, 5.86, 21.16], [1.97, 10.28, 21.19], [1.97, 3.22, 20.41], [0.0, 8.95, 19.58], [1.97, 12.59, 19.49]], "largest_force_eV_per_A": 0.051}, "notes_on_the_results": {"warnings": ["ZrTe₅ has few states at its Fermi level, which its faces, strain or doping can therefore move, and it's calculated without spin–orbit coupling. On this k-mesh its slab shows a gap of 0.13 eV, within which that level is unsure, and the standard errors allow half of it.", "The joined cell has rearranged, moving an atom of Te in ZrTe₅ by 2.2 Å, and another search could end elsewhere."]}, "run_times": ["structure search with the learned potential PET-MAD and D3 (88 atoms): 197 s on 16 vCPUs (AMD EPYC).", "r²SCAN+rVV10 relaxation of a slab in our DFT code (88 atoms): 3,047 s on 16 vCPUs (AMD EPYC).", "r²SCAN+rVV10 single point of a slab in our DFT code, 2 runs (88 atoms): 577 to 2,539 s each on 60 vCPUs (AMD EPYC).", "r²SCAN+rVV10 relaxation of a slab in our DFT code, 4 runs (24 to 88 atoms): 28 to 1,410 s each on 16 vCPUs (AMD EPYC, Intel Xeon).", "r²SCAN+rVV10 single point of a slab in our DFT code, 3 runs (24 to 64 atoms): 54 to 745 s each on 16 vCPUs (AMD EPYC, Intel Xeon)."]}